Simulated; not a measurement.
{"compound": "Ga2(tBu)4(CH5N2)2", "formula": "C18H46Ga2N4", "g_per_mol": 458.0, "ligands_with_charges_guessed_from_their_bond_lengths": {"tBu": "C[C-](C)C, bound by 1 C in the start", "CH5N2": "C[N-]N, bound by 2 N to 2 metal atoms in the start"}, "crystal": "This packing is hypothetical. The start is the measured structure of Al2(tBu)4(CH5N2)2 (at 153 K, Werner Uhl et al., 2009, doi:10.1021/ic8016134; COD 4301209), with its Al replaced by Ga. A real crystal of the compound, if there is one, may pack or join in another way, which would probably make it less volatile. Some of its sites were disordered, and only one of each was kept. As it's used here, it's in P2_1/c and is made of molecules, with 2 C18H46Ga2N4 in a primitive cell.", "method": "Plane-wave PAW DFT in VASP 6.6.1, at 520 eV, without spin–orbit coupling. rev-vdW-DF2 relaxed the crystal, with its cell and in its starting symmetry unless a mode at Γ proved clearly unstable, and the free molecule. r²SCAN-D4, r²SCAN+rVV10 and, in all but the dearest crystals, PBE0-D4 are single points on those structures. The compound is taken to stay this crystal and to evaporate whole: melting, other crystal forms, the loss of a ligand and decomposition weren't calculated, so a value doesn't show that it can be sublimed. Each molecule is in a cube that keeps it over 9 Å from its images, with a dipole correction. The crystal's k-mesh is 2×2×2 for its energies, in a primitive cell of 8.6×12.1×12.0 Å, and repeats over at least 10.5 Å for its relaxation. PBE0's exact exchange is cut off at 7 Å in both phases. No other size of molecule was tried in the vapour. Every method shares rev-vdW-DF2's harmonic vibrations. The crystal has no thermal expansion or disorder, which overstates the entropy of sublimation and the pressure. The gas is ideal, with one conformer and any mirror image. Above its melting point the real pressure is the liquid's, which is lower. The vibrations come from finite differences, of 0.007 Å in the gas and 0.007 Å in the crystal, in a cell of 280 atoms at one k-point, with Phonopy and no dipole–dipole correction. Imaginary modes count as real, and none as under 8 cm⁻¹. By our own approximation, each group that can turn has a weak further spring, so that its entropy tends to a free rotor's and doesn't grow without limit.", "known_errors": ["In a check against measurements, rev-vdW-DF2 met our marks for enthalpies and temperatures, but missed our mark for changes between like compounds. They're mostly halides, carbonyls, cyclopentadienyls and β-diketonates, with no amide or alkoxide. Some vibrations, single points and gases' shapes were redone after its first scores.", "On 69 measured crystals the enthalpy's mean error was 13% in rev-vdW-DF2, 13% in r²SCAN-D4, 19% in r²SCAN+rVV10 and 11% in PBE0-D4, with biases of +8%, +3%, +17% and +3%. Part of that is the measurements', as two of one compound differ by 13% on average, in the 39 that have several. In rev-vdW-DF2 the change between 92 like pairs was off by 14 kJ/mol (81% of its mean size), with the right sign in 40 of the 53 changes of 10 kJ/mol or more.", "On 29, the kelvins at which a measured pressure is reached were off by 8%, 12%, 8% and 12%, in that order of methods, and the pressures by a mean 1.0, 1.6, 1.0 and 1.7 powers of ten. For the 16 metal-organics, hypothetical packings included, log10 of the calculated pressure over the measured one averaged +1.2, +1.9, +0.1 and +2.4, and 9 M(acac)3's entropies of sublimation were 12 to 20% too high, which r²SCAN+rVV10's high enthalpies offset.", "Hypothetical packings were off by 24% in 25 enthalpies and 15% in 6 temperatures, in rev-vdW-DF2. The worst temperature, ZrBr4's, was off by -44%.", "A second DFT program, our DFT code, repeated 44 early crystals' static energies on the same structures. It differed by a mean 1.5% in r²SCAN+rVV10, but was always lower in rev-vdW-DF2: by 4 to 7% for compounds with carbon, and by up to 18% for halides.", "In small crystals, 680 eV (six tested) or finer grids (five) moved the static energies by 0.6% at most. Another 3 Å on the least vacuum and the mesh's least repeat (eleven) moved them by up to 0.3%, or 2% in SbI3. A larger cell for the vibrations moved six crystals' entropies by up to 1.6%, and their lowest optical modes by up to 7%, but in 39 whose first cell had forces of over 0.04 eV/Å it moved the entropy by up to 6%, and in 17 of those a low mode by 10 to 58%. ", "For a random 30 early molecules of over 35 atoms, a longer search of the gas's shapes, from another seed, gained at most 0.6 kJ/mol (0.3% of the static energy). "], "spin": {"net_unpaired_electrons": "0", "about": "No other spin of the crystal's own molecule was calculated. The monomer's spin was chosen separately."}, "sublimation": [{"change": "Ga2(tBu)4(CH5N2)2, crystal → Ga2(tBu)4(CH5N2)2, gas", "static_energy_kJ_per_mol": {"rev-vdW-DF2": 131.0, "r²SCAN-D4": 118.0, "r²SCAN+rVV10": 136.5, "PBE0-D4": 107.4, "range": "29.1 kJ/mol, 24% of their mean size"}, "enthalpy_at_298_K_kJ_per_mol": {"rev-vdW-DF2": 128.6, "r²SCAN-D4": 115.6, "r²SCAN+rVV10": 134.1, "PBE0-D4": 105.0, "range": "29.1 kJ/mol, 24% of their mean size"}, "entropy_at_298_K_and_1_bar_J_per_mol_K": 235, "zero_point_change_kJ_per_mol": -1.1}, {"change": "1/2 Ga2(tBu)4(CH5N2)2, crystal → GaC9H23N2 (the monomer), gas", "static_energy_kJ_per_mol": {"rev-vdW-DF2": 143.4, "r²SCAN-D4": 147.2, "r²SCAN+rVV10": 158.8, "PBE0-D4": 139.3, "range": "19.5 kJ/mol, 13% of their mean size"}, "enthalpy_at_298_K_kJ_per_mol": {"rev-vdW-DF2": 139.5, "r²SCAN-D4": 143.4, "r²SCAN+rVV10": 154.9, "PBE0-D4": 135.5, "range": "19.4 kJ/mol, 14% of their mean size"}, "entropy_at_298_K_and_1_bar_J_per_mol_K": 233, "zero_point_change_kJ_per_mol": -4.4}], "vapour_pressure_over_the_crystal": {"°C": [25, 125, 175, 225], "log10_Pa": {"r²SCAN-D4": [-3.0, 2.1, 5.0], "r²SCAN+rVV10": [-6.2, 1.6, 3.1], "PBE0-D4": [-1.1, 3.5, 5.0, 6.2]}, "K_at_which_it_is_133_Pa_(1_Torr)": {"rev-vdW-DF2": 445, "r²SCAN-D4": 400, "r²SCAN+rVV10": 465, "PBE0-D4": 363, "range": "102 K, 24% of their mean size"}, "share_of_the_molecules_there": {"Ga2(tBu)4(CH5N2)2": {"rev-vdW-DF2": 0.96, "r²SCAN-D4": 1.0, "r²SCAN+rVV10": 1.0, "PBE0-D4": 1.0}, "GaC9H23N2 (the monomer)": {"rev-vdW-DF2": 0.042, "r²SCAN-D4": 0.00019, "r²SCAN+rVV10": 0.0038, "PBE0-D4": 3.3e-05}}}, "parts_of_the_first_static_energy_kJ_per_mol": {"parting_the_rigid_molecules_in_rev-vdW-DF2": 138.5, "their_relaxing_in_the_gas_in_rev-vdW-DF2": -7.5, "the_D4_term_of_r²SCAN-D4": 84.2, "the_D4_term_of_PBE0-D4": 127.8}, "in_rev-vdW-DF2": {"mean_bonds_Å": {"relaxed_crystal": {"Ga–N": 2.031, "Ga–C": 2.03}, "gas": {"Ga–N": 2.031, "Ga–C": 2.031}}, "crystal": {"density_g_per_cm3": 1.29, "short_contacts_between_molecules_Å": {"H···H": 2.27, "C···H": 2.85, "C···C": 3.47}, "lowest_optical_modes_at_Γ_cm-1": "25 27 35 37 38 43 48 50 54 57 58 62", "space_group": "P2_1/c", "hall_symbol": "-P 2ybc", "cell_Å_and_degrees": [8.649, 11.961, 12.148, 90.0, 110.228, 90.0], "fractional_sites": "Ga 0.8441 0.0259 0.3474; N 0.8909 0.8829 0.4322; N 0.0601 0.1128 0.4412; C 0.7570 0.8026 0.3885; C 0.6735 0.1111 0.5002; C 0.6727 0.2392 0.3386; C 0.4909 0.0706 0.2947; C 0.7022 0.9852 0.0932; C 0.9393 0.1158 0.1566; C 0.9868 0.9117 0.1902; C 0.6594 0.1167 0.3711; C 0.8693 0.0078 0.1885; H 0.7971 0.7171 0.4217; H 0.7170 0.7995 0.2920; H 0.6466 0.8231 0.4124; H 0.7959 0.1383 0.5591; H 0.6497 0.0259 0.5258; H 0.5796 0.1663 0.5161; H 0.5727 0.2896 0.3523; H 0.6620 0.2496 0.2459; H 0.7895 0.2779 0.3940; H 0.4683 0.0802 0.2001; H 0.3911 0.1168 0.3135; H 0.4756 0.9812 0.3114; H 0.6154 0.0549 0.0842; H 0.7176 0.9749 0.0066; H 0.6424 0.9084 0.1096; H 0.9489 0.1080 0.0681; H 0.8610 0.1892 0.1540; H 0.0649 0.1345 0.2174; H 0.9961 0.9019 0.1017; H 0.9447 0.8316 0.2151; H 0.1129 0.9263 0.2520; H 0.1564 0.0860 0.4149; H 0.0366 0.1940 0.4106"}, "gas": {"Ga2(tBu)4(CH5N2)2": {"search": "The learned potential OrbMol-v2 relaxed 32 shaken starts, with any groups turned, and no other isomer tried. DFT relaxed the shape that it has in the crystal's start, and the potential's lowest. They ended within 0.3 kJ/mol.", "ligand_atoms_at_bonding_distance": "Ga has 2 C and 2 N (×2)", "dipole_D": 0.0, "symmetry_within_0.3_Å": {"symmetry_number": 1}, "lowest_modes_cm-1": "31 35 40 50 53 57 66 78 89 96 101 103", "structure_Å": "Ga -1.155 1.452 0.346; Ga 1.155 -1.452 -0.346; N -1.599 -0.460 0.395; N 1.599 0.460 -0.395; N 0.556 1.345 -0.866; N -0.556 -1.345 0.866; C -2.837 -0.789 1.084; C 2.837 0.789 -1.084; C 0.046 1.159 3.027; C 0.776 3.164 1.751; C -1.513 3.087 2.750; C -2.734 1.667 -2.128; C -3.790 2.724 -0.134; C -1.824 3.806 -1.212; C -0.046 -1.159 -3.027; C -0.776 -3.164 -1.751; C 1.513 -3.087 -2.750; C 3.790 -2.724 0.134; C 1.824 -3.806 1.212; C 2.734 -1.667 2.128; C -0.421 2.257 2.064; C -2.456 2.455 -0.843; C 0.421 -2.257 -2.064; C 2.456 -2.455 0.843; H -3.139 -1.838 0.878; H -3.641 -0.138 0.711; H -2.787 -0.672 2.193; H 3.139 1.838 -0.878; H 3.641 0.138 -0.711; H 2.787 0.672 -2.193; H -0.776 0.475 3.305; H 0.420 1.604 3.973; H 0.873 0.573 2.597; H 1.148 3.646 2.678; H 0.514 3.979 1.053; H 1.618 2.589 1.328; H -1.845 3.933 2.127; H -1.130 3.512 3.701; H -2.403 2.484 2.998; H -3.144 0.665 -1.921; H -3.467 2.208 -2.761; H -1.826 1.531 -2.741; H -4.457 3.317 -0.793; H -4.330 1.795 0.110; H -3.664 3.293 0.800; H -2.506 4.386 -1.866; H -0.876 3.692 -1.768; H -1.619 4.428 -0.324; H -0.873 -0.573 -2.597; H 0.776 -0.475 -3.305; H -0.420 -1.604 -3.973; H -0.514 -3.979 -1.053; H -1.618 -2.589 -1.328; H -1.148 -3.646 -2.678; H 1.130 -3.512 -3.701; H 2.403 -2.484 -2.998; H 1.845 -3.933 -2.127; H 3.664 -3.293 -0.800; H 4.457 -3.317 0.793; H 4.330 -1.795 -0.110; H 2.506 -4.386 1.866; H 1.619 -4.428 0.324; H 0.876 -3.692 1.768; H 3.467 -2.208 2.761; H 3.144 -0.665 1.921; H 1.826 -1.531 2.741; H 0.330 1.180 -1.864; H 0.926 2.309 -0.819; H -0.330 -1.180 1.864; H -0.926 -2.309 0.819"}, "GaC9H23N2 (the monomer)": {"search": "The learned potential OrbMol-v2 relaxed 40 shaken starts, with its groups turned and its ligands swung about the metal. DFT relaxed the shape that it has in the crystal's start, and the potential's lowest. The second ended lower, by 2.2 kJ/mol. The potential then pulled loose donor atoms onto the metal, and searched again if that helped. DFT relaxed the result, which gained under 0.3 kJ/mol, if anything.", "net_unpaired_electrons": 0, "ligand_atoms_at_bonding_distance": "Ga has 2 C and 1 N", "dipole_D": 1.49, "symmetry_within_0.3_Å": {"symmetry_number": 1}, "lowest_modes_cm-1": "21 44 82 92 119 126 161 174 184 208 233 235", "structure_Å": "Ga 0.004 -0.018 -0.020; N -1.028 -0.059 -2.650; N -0.181 -0.740 -1.725; C 0.425 -1.933 -2.281; C -2.537 1.369 0.060; C -0.852 2.212 1.704; C -0.583 2.729 -0.728; C 2.639 -1.115 0.617; C 1.305 -0.376 2.586; C 0.679 -2.479 1.408; C -1.049 1.671 0.283; C 1.226 -1.058 1.214; H -0.481 0.187 -3.489; H -1.763 -0.706 -2.972; H -0.343 -2.666 -2.605; H 1.067 -2.423 -1.537; H 1.051 -1.696 -3.167; H -3.131 2.295 0.205; H -2.921 0.624 0.778; H -2.725 1.002 -0.959; H -1.446 3.139 1.831; H 0.199 2.466 1.915; H -1.189 1.500 2.474; H 0.480 2.990 -0.593; H -1.168 3.661 -0.587; H -0.732 2.389 -1.763; H 3.076 -0.109 0.498; H 3.309 -1.684 1.293; H 2.670 -1.609 -0.366; H 1.976 -0.955 3.252; H 1.709 0.646 2.522; H 0.322 -0.319 3.081; H 1.346 -3.050 2.084; H 0.608 -3.044 0.466; H -0.323 -2.475 1.869"}}}, "run_times": ["r²SCAN single point on a molecule, to choose its spin, in VASP (70 atoms): 68 s on 32 vCPUs (AMD EPYC).", "rev-vdW-DF2 relaxation of a crystal and its cell in VASP (140 atoms): 905 s on 16 vCPUs (AMD EPYC).", "rev-vdW-DF2 force constants of a crystal by finite differences in VASP, 8 runs (280 atoms): 2,527 to 3,306 s each on 32 vCPUs (AMD EPYC, Intel Xeon).", "phonons and free energies from the force constants, in Phonopy (140 atoms): 6 s on 4 vCPUs (AMD EPYC).", "single points on a crystal, up to r²SCAN+rVV10, in VASP (140 atoms): 464 s on 16 vCPUs (Intel Xeon).", "single points on a crystal, up to PBE0, in VASP (140 atoms): 3,995 s on 16 vCPUs (AMD EPYC).", "rev-vdW-DF2 single point on a molecule in its crystal's shape, in VASP (70 atoms): 101 s on 32 vCPUs (AMD EPYC).", "a search of a molecule's shapes, with the learned potential OrbMol-v2, 4 runs (35 to 70 atoms): 38 to 284 s each on 8 vCPUs (AMD EPYC, Intel Xeon).", "rev-vdW-DF2 relaxation of a molecule in VASP, 2 runs (70 atoms): 484 to 995 s each on 32 vCPUs (AMD EPYC, Intel Xeon).", "rev-vdW-DF2 force constants of a molecule by finite differences in VASP, 8 runs (70 atoms): 1,000 to 2,645 s each on 32 vCPUs (AMD EPYC, Intel Xeon).", "single points on a molecule, up to r²SCAN+rVV10, in VASP (70 atoms): 517 s on 32 vCPUs (AMD EPYC).", "single points on a molecule, up to PBE0, in VASP (70 atoms): 263 s on 32 vCPUs (AMD EPYC).", "r²SCAN single point on a molecule, to choose its spin, in VASP (35 atoms): 60 s on 16 vCPUs (Intel Xeon).", "rev-vdW-DF2 relaxation of a molecule in VASP, 3 runs (35 atoms): 323 to 892 s each on 16 vCPUs (AMD EPYC).", "rev-vdW-DF2 force constants of a molecule by finite differences in VASP, 3 runs (35 atoms): 1,584 to 1,873 s each on 16 vCPUs (AMD EPYC, Intel Xeon).", "single points on a molecule, up to r²SCAN+rVV10, in VASP (35 atoms): 388 s on 16 vCPUs (AMD EPYC).", "single points on a molecule, up to PBE0, in VASP (35 atoms): 316 s on 16 vCPUs (AMD EPYC)."]}